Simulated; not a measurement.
{"formula": "Mn5SnO8", "space_group": "C2", "property": "band gap and magnetic moments under pressure", "method": {"name": "r²SCAN+U (U = 1.7 eV on Mn), from cells of slightly less and more volume with the shape and atoms relaxed, at 0 K", "program": "dft", "known_error": "In our tests of r²SCAN on nine mostly stiff crystals without moments, the gap's dE/d ln V was on average 1.0 eV from the measured one and its dE/dP 7 meV per GPa, though a soft crystal's error per GPa can be many times that, and those tests say nothing of a magnet's slopes."}, "notes": ["The slopes leave out spin–orbit coupling, which can change them.", "The remaining notes are on the crystal's structure and ground state.", "In our tests on oxides, the gap in r²SCAN with a U missed measured ones by 0.5 eV on average, and was about as often too wide as too narrow.", "r²SCAN+U can choose the wrong magnetic order, or give one to a crystal that really has none."], "caution": "Some of these results are doubtful; see the notes after them.", "values": {"gap_slope_with_pressure_meV_per_GPa": -1.0, "gap_slope_with_log_volume_eV": 0.15, "least_direct_gap_slope_with_log_volume_eV": 0.73, "log_moment_slope_with_log_volume": 0.17, "hydrostatic_bulk_modulus_GPa": 142}, "structure": {"cell": {"a": 8.49, "b": 8.601, "c": 6.148, "beta": 132.31}, "sites": [["Mn", "2a", 0, 0, 0], ["Mn", "4c", 0.006, 0.3819, 0.7483], ["Mn", "4c", 0.2412, 0.1397, 0.7362], ["Sn", "2b", 0, 0.7748, 0.5], ["O", "4c", 0.0233, 0.1358, 0.7513], ["O", "4c", 0.0235, 0.6337, 0.2652], ["O", "4c", 0.2402, 0.4064, 0.2339], ["O", "4c", 0.2398, 0.3595, 0.7238]], "relaxed_in": "r²SCAN+U (U = 1.7 eV on Mn)", "starting_structure": "a calculated one from the Materials Project"}, "ground_state": {"method": "r²SCAN+U", "program": "dft", "energy_above_hull_meV_per_atom": 81, "band_gap_eV": 0.44, "band_gap_with_spin_orbit_eV": 0.44, "magnetic_order": "antiferromagnetic"}, "notes_on_the_results": {"notes": ["With 2% less and more volume (steps of 0.02 in ln V), and the shape and atoms relaxed, in the same magnetic order, the pressure changes by +3.00 and −2.69 GPa, which is a bulk modulus of 142 GPa. Each 1% of volume changes a by 0.29%, b by 0.19% and c by 0.42%, and the angles too.", "The r²SCAN+U gap changes by −1 meV when squeezed and by +4 meV when stretched, so dE/d ln V is 0.15 eV and dE/dP is −1.0 meV per GPa. The two sides differ, so that slope is rough.", "The least direct gap changes by −15 meV when squeezed and by +15 meV when stretched, so its dE/d ln V is 0.73 eV and its dE/dP is −5.1 meV per GPa.", "The integral of the spin density's size, which is 1.61 μB per atom, changes by −0.35% when squeezed and by +0.34% when stretched, so d ln m/d ln V is 0.17.", "A slope of under 1 eV in the volume is within the method's error, so even its sign is unsure.", "The remaining notes are on the crystal's structure and ground state.", "Another structure of this formula, one built by analogy in space group R-3m, lies 45 meV per atom below the crystal."]}, "run_times": {"this_property": ["r²SCAN+U relaxation in a fixed cell, 9 runs (28 atoms, 108 k-points, spin-polarised): from 41 s (2 steps) to 99 s (7 steps) on 16 vCPUs (AMD EPYC), summing to 10 min.", "r²SCAN+U single point with band energies, 3 runs (28 atoms, 108 k-points, spin-polarised): from 34 s (bands at 53 k-points) to 45 s (bands at 50 k-points) on 16 vCPUs (AMD EPYC), summing to 1.9 min.", "Together these used 3.3 vCPU-hours."]}}